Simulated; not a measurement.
{"formula": "C16H16Br2O4S2", "space_group": "C2/c", "property": "refractive index and optical absorption", "method": {"name": "r²SCAN+rVV10 by independent particles, moved to HSE06's gap, without excitons, local fields, phonons or spin–orbit coupling", "program": "dft", "known_error": "In our tests on three crystals of molecules or rare-gas atoms the refractive index was 6 to 9% too high, partly because their relaxed cells are denser than the measured ones."}, "notes": ["Local fields, which are strong in a molecule or a molecular ion, would lower the index most along its bonds, and can halve the birefringence, though they hardly changed a carbonate's.", "The onsets rest on HSE06's gap, which is too narrow in such crystals, and leave out excitons, which lower a real edge and so take back much of that error, or reverse it. In our two tests, that gap lay 0.3 and 0.4 eV above the measured edge of absorption.", "Coordinates of k are in the reciprocal axes of the conventional cell.", "The remaining notes are on the crystal's structure and ground state.", "In a crystal of molecules, the gap in r²SCAN+rVV10 was typically 35 to 45% narrower than by G₀W₀ in our tests."], "structure": {"cell": {"a": 18.95, "b": 5.696, "c": 16.794, "beta": 112.11}, "sites": [["C", "8f", 0.0389, 0.048, 0.3832], ["C", "8f", 0.0609, 0.1747, 0.9369], ["C", "8f", 0.1368, 0.306, 0.7026], ["C", "8f", 0.1545, 0.127, 0.5779], ["C", "8f", 0.1589, 0.0756, 0.4914], ["C", "8f", 0.1706, 0.09, 0.7218], ["C", "8f", 0.1809, 0.011, 0.1498], ["C", "8f", 0.2366, 0.1245, 0.4886], ["H", "8f", 0.0148, 0.1246, 0.1197], ["H", "8f", 0.0367, 0.0183, 0.3179], ["H", "8f", 0.0397, 0.1738, 0.9892], ["H", "8f", 0.0439, 0.3366, 0.9002], ["H", "8f", 0.1866, 0.007, 0.784], ["H", "8f", 0.2066, 0.1809, 0.1507], ["H", "8f", 0.2231, 0.4995, 0.468], ["H", "8f", 0.2321, 0.0823, 0.4233], ["O", "8f", 0.1006, 0.2071, 0.4263], ["O", "8f", 0.142, 0.1628, 0.9706], ["S", "8f", 0.1172, 0.3861, 0.5978], ["Br", "8f", 0.1132, 0.5039, 0.7782]], "relaxed_in": "r²SCAN+rVV10", "starting_structure": "a measured one from the Crystallography Open Database"}, "values": {"refractive_index_at_long_wavelengths": 1.78, "electronic_permittivity": 3.16, "refractive_index_at_589_nm": 1.82, "refractive_index_at_589_nm_by_polarisation": {"perpendicular to the bc plane": 1.68, "along b": 1.85, "along c": 1.91}, "birefringence_at_long_wavelengths": 0.198, "birefringence_at_589_nm": 0.226, "abbe_number": 29, "onset_of_direct_absorption_at_1_per_μm_eV": 4.66, "onset_above_band_gap_eV": 0.02, "onset_of_direct_absorption_at_10_per_μm_eV": 4.69, "direct_absorption_at_589_nm_per_μm": 0, "efficiency_of_an_ideal_solar_cell_0.5_μm_thick_by_direct_absorption_percent": 0.0}, "ground_state": {"method": "r²SCAN+rVV10", "program": "dft", "energy_above_hull_meV_per_atom": 267, "magnetic_order": "none"}, "notes_on_the_results": {"notes": ["Every transition is moved up by 0.80 eV, which makes the least direct gap 4.66 eV, as in HSE06. That is also its band gap, to within 0.02 eV.", "The transition across r²SCAN+rVV10's least direct gap, at a point near k = (0, 0.34, 0), is weak: its Kane energy 2|p|²/m is 0.14 eV, as a mean over polarisations. The first transition at that point whose mean Kane energy is 1 eV or more lies 0.22 eV higher. But absorption is strong just above that gap, so the transition across the least direct gap doesn't describe the edge.", "Some polarisation reaches 1 per μm at 4.66 eV, and at 4.87 eV all of them do, a spread of 0.22 eV. The first polarisation lies at 13° from c and the last nearly perpendicular to the bc plane, 86° apart.", "Up to 12 eV, the mean ε₂, smoothed by 0.1 eV, has 5 peaks, of which the lowest in energy and the most prominent are 2.8 at 4.9 eV, 2.8 at 5.8 eV, 1.5 at 7.4 eV and 4.3 at 10.3 eV."]}, "run_times": {"this_property": ["HSE06 single point with band energies (80 atoms, 12 k-points, bands at 5 k-points): 26 s on 32 vCPUs (AMD EPYC).", "r²SCAN+rVV10 single point with independent-particle optics (80 atoms, 25 k-points, 329 bands, k·p interpolation between the k-points): 31 s on 16 vCPUs (AMD EPYC).", "r²SCAN+rVV10 single point with independent-particle optics (80 atoms, 25 k-points, 1 k-point for the optics, 123 empty bands): 26 s on 16 vCPUs (AMD EPYC).", "Together these used 29 vCPU-minutes."]}}